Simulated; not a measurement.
{"formula": "Li6Zr2O7", "space_group": "C2/c", "property": "phonon spectrum", "method": {"name": "harmonic phonons by finite displacements in r²SCAN", "program": "The DFT code for the forces and phonopy 4.13 for the interpolation, with our own scripts for the force constants and sums", "known_error": "In our tests of r²SCAN on insulators without moments, the highest optical frequency at Γ, without any longitudinal shift, was typically 1.3% from the measured one (91 crystals) and the entropy at 298 K 1.2% (62), with nine in ten within about 6 and 4%, but one soft polar mode was 30% too low."}, "notes": ["The force constants are from frozen waves at 6 distinct wavevectors, on a superlattice that is at least 11 Å across.", "The LO–TO splitting is from Born charges and ε∞ found by perturbation theory with r²SCAN.", "The sums over the modes are given whether or not the crystal survives to each temperature, and leave out anharmonicity and thermal expansion.", "An instability between the calculated wavevectors could be missed, as could a weak one to a uniform strain.", "The Debye temperature is that of a Debye spectrum with the same mean frequency, and can lie far from the usual one, which rests on the sound waves.", "The dispersion's lines are in the reciprocal axes of the conventional cell, and run from Γ up to the wave that doubles the primitive cell. A point with * is interpolated, which is least sure for the lowest branches, and can make a real mode imaginary. At ζ = 0 the longitudinal modes have their shift for that direction.", "Wavevectors q are in the reciprocal axes of the conventional cell.", "The remaining notes are on the crystal's structure and ground state.", "The gap in r²SCAN is typically 20 to 30% too narrow, by our tests."], "values": {"has_imaginary_modes": false, "highest_frequency_cm-1": 819, "optical_frequencies_at_gamma_cm-1": [63, 84, 84, 106, 124, 130, 130, 142, 158, 160, 191, 193, 197, 203, 212, 223, 224, 228, 228, 228, 233, 240, 251, 261, 267, 282, 285, 299, 301, 303, 304, 314, 325, 326, 332, 338, 339, 348, 354, 354, 357, 364, 365, 369, 374, 374, 376, 382, 386, 386, 391, 411, 414, 416, 418, 419, 428, 440, 448, 456, 458, 459, 460, 466, 468, 486, 495, 499, 505, 507, 508, 511, 530, 533, 542, 548, 566, 575, 579, 581, 588, 591, 632, 635, 717, 772, 819], "frequencies_at_zone_boundary_cm-1": {"q = (1/2, 1/2, 1/2)": [51, 98, 109, 122, 130, 141, 143, 156, 158, 164, 173, 177, 182, 191, 197, 203, 213, 214, 224, 234, 236, 240, 241, 244, 253, 254, 265, 274, 288, 295, 301, 303, 313, 319, 320, 325, 330, 342, 345, 352, 354, 358, 359, 361, 374, 378, 384, 387, 391, 391, 396, 400, 407, 411, 411, 413, 416, 422, 425, 431, 432, 434, 448, 453, 455, 460, 465, 473, 475, 480, 485, 490, 493, 503, 507, 509, 511, 512, 526, 533, 572, 582, 607, 614, 617, 634, 735, 761, 770, 803], "q = (0, 0, 1/2)": [55, 55, 70, 70, 92, 92, 111, 111, 125, 125, 145, 145, 166, 166, 195, 195, 200, 200, 229, 229, 232, 232, 240, 240, 251, 251, 277, 277, 285, 285, 302, 302, 304, 304, 325, 325, 334, 334, 342, 342, 342, 342, 360, 360, 366, 366, 380, 380, 383, 383, 386, 386, 393, 393, 411, 411, 418, 418, 432, 432, 448, 448, 454, 454, 458, 458, 474, 474, 496, 496, 503, 503, 516, 516, 517, 517, 545, 545, 567, 567, 576, 576, 587, 587, 634, 634, 714, 714, 817, 817], "q = (1/2, 1/2, 0)": [74, 86, 110, 120, 124, 142, 149, 156, 157, 164, 169, 176, 183, 186, 196, 205, 208, 222, 226, 228, 234, 241, 244, 247, 257, 267, 275, 275, 280, 292, 297, 304, 312, 312, 322, 323, 331, 344, 347, 352, 352, 355, 358, 371, 373, 377, 378, 388, 389, 391, 395, 396, 408, 409, 412, 412, 418, 422, 425, 429, 435, 439, 450, 453, 454, 464, 465, 474, 477, 478, 481, 488, 496, 500, 504, 510, 515, 516, 525, 530, 574, 582, 605, 615, 617, 635, 740, 744, 787, 800], "q = (1, 0, 0)": [89, 94, 97, 137, 144, 144, 152, 153, 157, 163, 168, 173, 176, 181, 197, 207, 207, 211, 216, 226, 231, 234, 235, 240, 242, 263, 271, 276, 291, 297, 298, 299, 310, 318, 318, 332, 333, 335, 340, 347, 351, 358, 360, 375, 376, 382, 384, 385, 389, 394, 396, 399, 400, 402, 413, 414, 416, 417, 428, 433, 437, 439, 441, 451, 460, 462, 467, 474, 480, 482, 483, 486, 491, 497, 499, 506, 517, 523, 527, 535, 566, 576, 604, 604, 639, 643, 744, 753, 785, 789], "q = (1, 0, 1/2)": [102, 102, 119, 119, 137, 137, 151, 151, 158, 158, 167, 167, 178, 178, 202, 202, 206, 206, 220, 220, 230, 230, 246, 246, 265, 265, 275, 275, 285, 285, 303, 303, 317, 317, 325, 325, 333, 333, 340, 340, 356, 356, 363, 363, 380, 380, 382, 382, 391, 391, 400, 400, 408, 408, 410, 410, 416, 416, 432, 432, 436, 436, 442, 442, 464, 464, 473, 473, 483, 483, 488, 488, 491, 491, 501, 501, 516, 516, 532, 532, 573, 573, 602, 602, 641, 641, 745, 745, 791, 791]}, "dispersion_cm-1": {"(ζ, 0, 0)": {"ζ = 0": [0, 0, 0, 63, 84, 84, 106, 128, 130, 142, 150, 158, 160, 191, 193, 200, 203, 212, 223, 228, 228, 228, 231, 234, 240, 251, 267, 279, 282, 285, 299, 301, 303, 307, 314, 325, 326, 332, 339, 342, 348, 354, 354, 357, 364, 365, 371, 374, 376, 376, 382, 386, 386, 404, 411, 414, 415, 418, 427, 440, 445, 448, 458, 459, 460, 466, 468, 486, 494, 499, 505, 507, 508, 511, 526, 530, 534, 542, 548, 566, 575, 581, 588, 589, 632, 635, 717, 751, 797, 819], "ζ = 1/2*": [56, 68, 102, 109, 116, 120, 123, 139, 141, 154, 159, 160, 173, 175, 191, 200, 200, 215, 225, 227, 232, 233, 237, 238, 254, 259, 266, 273, 281, 282, 293, 297, 308, 312, 317, 324, 332, 339, 341, 348, 353, 354, 355, 362, 365, 369, 373, 379, 382, 389, 389, 391, 404, 406, 414, 418, 421, 426, 429, 432, 440, 447, 449, 451, 456, 460, 466, 472, 482, 488, 495, 501, 505, 509, 512, 518, 526, 536, 539, 549, 569, 575, 598, 599, 636, 639, 730, 752, 793, 804], "ζ = 1": [89, 94, 97, 137, 144, 144, 152, 153, 157, 163, 168, 173, 176, 181, 197, 207, 207, 211, 216, 226, 231, 234, 235, 240, 242, 263, 271, 276, 291, 297, 298, 299, 310, 318, 318, 332, 333, 335, 340, 347, 351, 358, 360, 375, 376, 382, 384, 385, 389, 394, 396, 399, 400, 402, 413, 414, 416, 417, 428, 433, 437, 439, 441, 451, 460, 462, 467, 474, 480, 482, 483, 486, 491, 497, 499, 506, 517, 523, 527, 535, 566, 576, 604, 604, 639, 643, 744, 753, 785, 789]}, "(0, ζ, 0)": {"ζ = 0": [0, 0, 0, 63, 84, 85, 106, 124, 130, 130, 143, 158, 178, 191, 193, 197, 203, 212, 223, 224, 228, 228, 233, 234, 240, 261, 267, 282, 285, 286, 301, 303, 304, 306, 316, 325, 326, 332, 338, 339, 351, 354, 357, 364, 364, 365, 369, 374, 374, 376, 382, 386, 391, 399, 411, 414, 415, 419, 427, 428, 440, 455, 456, 459, 460, 466, 468, 486, 495, 497, 499, 507, 508, 511, 526, 530, 533, 542, 548, 575, 579, 581, 582, 591, 632, 635, 707, 772, 784, 819], "ζ = 1/2*": [102, 108, 114, 124, 124, 139, 145, 148, 158, 158, 160, 172, 181, 188, 194, 208, 211, 220, 224, 233, 234, 243, 244, 249, 254, 260, 268, 274, 278, 292, 300, 301, 315, 320, 320, 325, 334, 338, 344, 345, 357, 357, 362, 369, 371, 382, 384, 387, 388, 392, 392, 402, 407, 408, 409, 412, 417, 420, 421, 429, 437, 445, 446, 453, 455, 458, 462, 475, 475, 477, 487, 487, 498, 501, 506, 508, 514, 516, 521, 537, 569, 580, 602, 615, 628, 630, 735, 757, 780, 799], "ζ = 1": [89, 94, 97, 137, 144, 144, 152, 153, 157, 163, 168, 173, 176, 181, 197, 207, 207, 211, 216, 226, 231, 234, 235, 240, 242, 263, 271, 276, 291, 297, 298, 299, 310, 318, 318, 332, 333, 335, 340, 347, 351, 358, 360, 375, 376, 382, 384, 385, 389, 394, 396, 399, 400, 402, 413, 414, 416, 417, 428, 433, 437, 439, 441, 451, 460, 462, 467, 474, 480, 482, 483, 486, 491, 497, 499, 506, 517, 523, 527, 535, 566, 576, 604, 604, 639, 643, 744, 753, 785, 789]}, "(0, 0, ζ)": {"ζ = 0": [0, 0, 0, 63, 84, 84, 106, 126, 130, 136, 142, 158, 160, 191, 193, 203, 209, 212, 223, 228, 228, 228, 229, 240, 251, 255, 267, 282, 285, 299, 301, 302, 303, 314, 325, 326, 332, 332, 338, 339, 348, 354, 354, 357, 364, 365, 373, 374, 376, 382, 386, 386, 390, 396, 411, 414, 415, 418, 419, 440, 440, 448, 458, 458, 459, 460, 466, 486, 490, 499, 505, 507, 508, 511, 519, 530, 542, 548, 559, 566, 575, 581, 585, 588, 632, 635, 711, 717, 816, 819], "ζ = 1/4*": [33, 34, 63, 67, 84, 85, 102, 118, 121, 135, 149, 159, 164, 174, 194, 197, 204, 207, 226, 229, 230, 231, 233, 242, 250, 255, 273, 275, 290, 291, 300, 301, 303, 311, 325, 326, 331, 334, 338, 339, 347, 351, 356, 359, 364, 368, 371, 377, 381, 382, 386, 387, 391, 394, 412, 412, 418, 419, 425, 435, 443, 446, 452, 458, 460, 460, 470, 482, 493, 497, 502, 505, 510, 512, 520, 525, 542, 547, 563, 567, 575, 579, 585, 588, 633, 635, 712, 716, 816, 819], "ζ = 1/2": [55, 55, 70, 70, 92, 92, 111, 111, 125, 125, 145, 145, 166, 166, 195, 195, 200, 200, 229, 229, 232, 232, 240, 240, 251, 251, 277, 277, 285, 285, 302, 302, 304, 304, 325, 325, 334, 334, 342, 342, 342, 342, 360, 360, 366, 366, 380, 380, 383, 383, 386, 386, 393, 393, 411, 411, 418, 418, 432, 432, 448, 448, 454, 454, 458, 458, 474, 474, 496, 496, 503, 503, 516, 516, 517, 517, 545, 545, 567, 567, 576, 576, 587, 587, 634, 634, 714, 714, 817, 817]}}, "density_of_states": {"bin_width_cm-1": 50, "percent_of_modes": [0, 2, 7, 8, 9, 8, 10, 13, 13, 11, 8, 3, 4, 0, 2, 2, 1]}, "mean_frequency_cm-1": 369, "mean_frequency_by_element_cm-1": {"Li": 383, "Zr": 233, "O": 397}, "debye_temperature_of_the_mean_frequency_K": 709, "widest_gap_cm-1": 63, "branch_groups": [{"branches": 86, "range_cm-1": [0, 644], "kinetic_energy_percent": {"O": 45, "Li": 41, "Zr": 14}}, {"branches": 4, "range_cm-1": [707, 819], "kinetic_energy_percent": {"O": 87}}], "zero_point_energy_meV_per_atom": 68.7, "vibrational_free_energy_meV_per_atom": {"50 K": 69, "100 K": 68, "200 K": 61, "298 K": 47, "600 K": -31, "1000 K": -190}, "vibrational_entropy_J_per_K_mol_atoms": {"50 K": 0.6, "100 K": 3.0, "200 K": 10.1, "298 K": 16.8, "600 K": 31.8, "1000 K": 43.9}, "isochoric_heat_capacity_J_per_K_mol_atoms": {"50 K": 1.6, "100 K": 6.1, "200 K": 14.6, "298 K": 18.9, "600 K": 23.1, "1000 K": 24.3}, "isochoric_specific_heat_at_298_K_J_per_g_K": 0.845, "mean_on_site_force_constant_N_per_m": {"Li": 65, "Zr": 397, "O": 180}, "rms_displacement_along_one_axis_at_298_K_Å": {"Li": 0.113, "Zr": 0.06, "O": 0.093}, "rms_displacement_along_one_axis_at_0_K_Å": {"Li": 0.085, "Zr": 0.033, "O": 0.06}, "rms_displacement_by_axis_at_298_K_Å": {"Li": {"a": 0.108, "b": 0.11, "c": 0.119}, "Zr": {"a": 0.061, "b": 0.059, "c": 0.06}, "O": {"a": 0.095, "b": 0.092, "c": 0.093}}}, "structure": {"cell": {"a": 10.418, "b": 5.979, "c": 10.198, "beta": 100.21}, "sites": [["Li", "8f", 0.0599, 0.1441, 0.0841], ["Li", "8f", 0.0671, 0.3995, 0.6015], ["Li", "8f", 0.2064, 0.1286, 0.8956], ["Zr", "8f", 0.1834, 0.3791, 0.3645], ["O", "4e", 0, 0.3428, 0.25], ["O", "8f", 0.1214, 0.3772, 0.9785], ["O", "8f", 0.1326, 0.1311, 0.5023], ["O", "8f", 0.2543, 0.1131, 0.2574]], "relaxed_in": "r²SCAN", "starting_structure": "a measured one from the Crystallography Open Database"}, "ground_state": {"method": "r²SCAN", "program": "dft", "energy_above_hull_meV_per_atom": 0, "magnetic_order": "none"}, "notes_on_the_results": {"notes": ["The optical frequencies at Γ are without the shift of the longitudinal modes, which takes none above the highest.", "The zone's boundary is listed only where a wave doubles the cell. The softest mode there has 82% of its kinetic energy on O and 11% on Zr. O moves furthest."]}, "run_times": {"this_property": ["r²SCAN single point (30 atoms, 32 k-points): 16 s on 4 vCPUs (AMD EPYC).", "r²SCAN single point, 207 runs: from 7 s (30 atoms, 32 k-points) to 21 s (60 atoms, 16 k-points) on 16 vCPUs, summing to 44 min.", "r²SCAN DFPT permittivity and Born charges with their ground state (30 atoms, 36 k-points, further k-points of its own for the field's response): 16 s on 16 vCPUs (AMD EPYC).", "phonopy, phonon spectrum and thermal properties from given force constants (30 atoms): 17 s on 4 vCPUs (AMD EPYC).", "phonopy, phonon density of states from given force constants (30 atoms): 7 s on 4 vCPUs (AMD EPYC).", "phonopy, phonon dispersion from given force constants (30 atoms): 1 s on 4 vCPUs (AMD EPYC).", "Together these used 12 vCPU-hours."]}}